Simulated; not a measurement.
{"formula": "Sc2TiAlN", "space_group": "P4/mmm", "property": "relaxed structure and formation energy", "method": {"name": "r²SCAN", "program": "dft", "known_error": "On compounds other than oxides and halides in our tests, it missed measured formation enthalpies by 0.06 eV per atom and volumes by 1.6% on average. Its competing phases and elements may have used any of our builds. Put on one zero, their energies agreed within 0.13 meV per atom in nine of ten, but about one magnetic run in fifty ended in another state."}, "notes": ["A learned potential took the relaxation's first steps, and DFT finished it. No distortion of lower symmetry was looked for, except any that an order of spins or orbitals brings, so the crystal may be unstable against one.", "The hull is built from a list of measured and predicted phases of these elements, in the same method. Most of those were relaxed by a learned potential and then loosely by DFT, which in a few left the potential's cell as it was.", "In our tests the cohesive energies of 22 transition metals missed by 0.4 eV per atom on average, and a compound carries its elements' errors in proportion.", "The states at the Fermi level are averaged over about 0.1 eV.", "The formation energy is relative to hcp Sc (ferromagnetic in r²SCAN, unlike the real metal; the moments lower that metal by about 40 meV per Sc atom), ω-Ti (lower in r²SCAN than its usual form), fcc Al and N₂ molecules.", "Our list of phases has no other structure of this formula, so none was compared."], "caution": "Some of these results are doubtful; see the notes after them.", "values": {"formation_energy_eV_per_atom": -1.109, "energy_above_hull_meV_per_atom": 52, "cohesive_energy_eV_per_atom": 5.33, "band_gap_eV": 0.0, "states_at_fermi_level_per_eV_per_atom": 0.5, "unenhanced_sommerfeld_coefficient_mJ_per_K2_per_mol_of_atoms": 1.18, "density_g_per_cm3": 3.71, "volume_Å3_per_atom": 16.02, "magnetic_order": "antiferromagnetic", "kind_of_order_is_decided_in_this_method": true, "net_moment_μB_per_formula_unit": 0.0, "dimensions_of_bonding": 3, "is_polar": false, "nearest_neighbours_Å": {"Ti–N": 2.06, "Sc–N": 2.2, "Sc–Al": 3.02}, "neighbours": {"Sc": "2 N at 2.20 Å (180° apart), 4 Ti at 3.02 Å, 4 Al at 3.02 Å and 4 Sc at 3.12 Å", "Ti": "2 N at 2.06 Å (180° apart), 8 Sc at 3.02 Å and 4 Al at 3.12 Å", "Al": "8 Sc at 3.02 Å and 4 Ti at 3.12 Å [cuboctahedron]", "N": "2 Ti at 2.06 Å and 4 Sc at 2.20 Å [NTi₂Sc₄ octahedron]"}, "lowest_mixture_of_other_formulas": [{"formula": "Sc3AlN", "space_group": "Pm-3m", "share_of_atoms": 0.667, "formation_energy_eV_per_atom": -1.197, "structure_is_by_analogy": true}, {"formula": "Ti3AlN", "space_group": "Cmcm", "share_of_atoms": 0.333, "formation_energy_eV_per_atom": -1.087, "structure_is_by_analogy": true}], "energy_above_that_mixture_meV_per_atom": 52}, "structure": {"cell": {"a": 4.408, "c": 4.123}, "sites": [["Sc", "2e", 0, 0.5, 0.5], ["Ti", "1a", 0, 0, 0], ["Al", "1c", 0.5, 0.5, 0], ["N", "1b", 0, 0, 0.5]], "relaxed_in": "r²SCAN", "before_relaxation": {"source": "a calculated one from the Alexandria database", "space_group": "P4/mmm", "cell": {"a": 4.401, "c": 4.162}, "sites": [["Sc", "2e", 0, 0.5, 0.5], ["Ti", "1a", 0, 0, 0], ["Al", "1c", 0.5, 0.5, 0], ["N", "1b", 0, 0, 0.5]]}}, "notes_on_the_results": {"notes": ["Only some starts reach its moments, and DFT often gives such a metal moments that the real one lacks, so this one's may not be real."]}, "run_times": {"relaxation_and_ground_state": ["The learned potential PET-MAD, first guess at the structure, which DFT may not use (5 atoms): 10 s on 4 vCPUs (AMD EPYC).", "r²SCAN single point, 13 runs: from 4 s (5 atoms, 384 k-points, light settings) to 34 s (10 atoms, 512 k-points, spin-polarised) on 4 vCPUs (AMD EPYC), summing to 2.5 min.", "r²SCAN single point (20 atoms, 128 k-points, spin-polarised, light settings): 13 s on 16 vCPUs (AMD EPYC).", "r²SCAN relaxation, 2 runs (5 atoms, 432 k-points, spin-polarised, 5 steps): 17 to 18 s each on 4 vCPUs (AMD EPYC).", "r²SCAN relaxation (10 atoms, 216 k-points, spin-polarised, 5 steps): 12 s on 16 vCPUs (AMD EPYC).", "r²SCAN single point with band energies (10 atoms, 512 k-points, bands at 153 k-points, spin-polarised): 16 s on 16 vCPUs (AMD EPYC).", "Together these used 24 vCPU-minutes."]}}